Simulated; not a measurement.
{"material": "amorphous Si₂₆Ge₂₅Te₂₅Se₂₄", "family": "selector and phase-change alloys", "design": {"base": "Ge", "second": "Te", "second_percent": 25, "third": "Si", "third_percent": 26, "fourth": "Se", "fourth_percent": 24}, "nominal_atomic_percent": {"Ge": 25.0, "Se": 24.0, "Si": 26.0, "Te": 25.0}, "method": "One cell of this glass, which learned potentials quenched from the melt and DFT then relaxed. One cell's values scatter about the glass's. The melts were cooled under a load, which was chosen to bring six trial glasses near their measured densities. So fast a quench leaves more disorder than a real glass has, and the composition may really crystallise or unmix. VASP then calculated the cells in r²SCAN+rVV10 at one k-point, without spin. A cell counts as relaxed if no force is over 0.15 eV/Å. A learned potential proposes how the ions follow a strain or a field, and directions in which it slides are pinned. That can leave one cell's modulus a fifth too high. The moduli are Voigt's averages, an upper bound. Neighbours are counted within 0.4 Å of the sum of their covalent radii but not across four-membered rings, and their means are over the atoms. The mean bond length averages each kind of bond's median. The formation energy is from the elements' crystals and molecules, whose runs had their own cutoff and k-meshes, with no correction. The electrons' responses are plain r²SCAN's. The spectrum is of independent electrons on a finer mesh, with the empty bands raised by HSE06's shift. Tauc's line is fitted where α is 100,000 to 400,000 per cm. The index is at 1550 nm, from that spectrum alone. The index leaves out the defects' absorption, below the Tauc gap or under 0.25 eV in r²SCAN. A nearly gapless cell's index can be a fifth from the others'.", "check_against_measurements": {"summary": "Against measurements on chalcogenide films and glasses, this method's mean error, and its root-mean-square error in a change, were: density 3% low and 4% (32 cases, and 1 with no value); Young's modulus 14% low and 20% (32 cases); index 7% high and 11% (18 cases); dielectric constant κ 4% high and 24% (8 cases, and 2 with no value); Tauc gap 22% low and 29% (27 cases). Over amorphous materials of all sorts, they were 1% high and 2% for 50 bond lengths, and 1% high and 13% for 53 coordination numbers. Between like materials the Tauc gap did no better than predicting no change. There were too few cases to judge dielectric constant κ. No formation energy or thermal conductivity was compared.", "properties": {"density": {"bar": "met", "least_change_taken_as_resolved": "10%"}, "Young's modulus": {"bar": "missed, with an error in a change of 20%, against a bar of 13% and 44% for predicting no change", "least_change_taken_as_resolved": "22%"}, "refractive index": {"bar": "missed, with an error in a change of 11%, against a bar of 3.5% and 22% for predicting no change", "least_change_taken_as_resolved": "13%"}, "mean bond length": {"bar": "missed, with an error in a change of 2.7% among films, against a bar of 2% and 22% for predicting no change", "least_change_taken_as_resolved": "4%"}, "mean coordination number": {"bar": "missed, with an error in a change of 13% (15% among films), against a bar of 10% and 69% for predicting no change", "least_change_taken_as_resolved": "17%"}}, "failed": {"Tauc gap, between like materials": "an error in a change of 29%, against a bar of 9% and 24% for predicting no change"}}, "atoms_in_the_cell": {"Ge": 25, "Se": 24, "Si": 26, "Te": 25}, "density_g_per_cm3": 4.315, "youngs_modulus_gpa": 27.098, "mean_coordination": 2.98, "mean_bond_length_angstrom": 2.484, "formation_energy_ev_per_atom": -0.051, "bulk_modulus_gpa": 20.245, "shear_modulus_gpa": 10.611, "failures": [], "structure_from_the_learned_potential": {"cubic_cell_side_angstrom": 14.372, "positions_angstrom": {"Ge": [[13.293, 8.042, 5.514], [4.764, 4.893, 8.184], [11.364, 8.786, 12.799], [6.308, 0.378, 8.813], [13.645, 7.267, 7.813], [1.876, 2.602, 14.07], [2.166, 7.108, 2.773], [0.516, 2.497, 5.578], [1.15, 3.391, 7.713], [11.369, 9.158, 10.344], [9.924, 0.35, 3.788], [3.427, 13.751, 8.265], [7.867, 10.003, 0.208], [1.404, 0.156, 5.413], [0.808, 3.907, 3.57], [9.897, 12.685, 2.259], [14.366, 5.113, 11.704], [0.84, 9.544, 4.961], [0.209, 13.565, 13.088], [3.219, 8.926, 4.284], [14.101, 1.948, 9.024], [3.387, 4.409, 0.571], [4.171, 11.386, 9.156], [13.834, 6.002, 14.062], [7.664, 5.576, 13.05]], "Se": [[13.641, 8.191, 12.845], [8.113, 4.358, 11.021], [1.865, 14.162, 2.339], [9.817, 6.414, 8.267], [6.869, 2.498, 7.762], [10.109, 7.407, 3.584], [3.598, 10.852, 2.776], [6.539, 10.648, 6.065], [8.894, 0.04, 5.945], [4.142, 13.634, 13.829], [7.954, 3.528, 4.807], [3.759, 5.046, 10.541], [13.049, 10.634, 9.53], [9.21, 14.187, 0.06], [5.611, 2.336, 12.922], [9.15, 12.215, 8.791], [7.514, 12.318, 12.314], [12.875, 13.832, 0.529], [8.382, 0.969, 10.354], [6.956, 8.019, 1.507], [11.305, 2.271, 12.997], [12.125, 5.157, 10.672], [11.268, 13.127, 11.509], [6.626, 3.83, 1.861]], "Si": [[1.672, 11.884, 2.241], [7.141, 8.531, 6.76], [5.756, 4.287, 14.17], [10.874, 8.677, 5.327], [9.406, 9.918, 9.183], [9.072, 13.135, 10.887], [3.227, 11.717, 13.003], [7.382, 9.291, 10.234], [1.053, 5.714, 8.012], [7.956, 10.455, 4.285], [9.632, 2.767, 3.461], [8.85, 3.518, 1.352], [11.797, 6.97, 9.328], [1.732, 5.995, 10.212], [9.472, 8.48, 7.276], [6.036, 11.071, 10.973], [3.47, 2.785, 7.86], [7.758, 2.413, 12.129], [7.249, 1.585, 5.737], [2.095, 0.19, 0.064], [11.298, 0.014, 13.436], [3.523, 0.909, 6.366], [9.226, 2.096, 13.915], [12.537, 2.171, 5.678], [0.316, 9.189, 8.827], [7.932, 8.205, 3.504]], "Te": [[10.329, 11.161, 4.94], [1.074, 11.136, 14.227], [6.5, 6.832, 5.058], [2.151, 12.019, 10.782], [5.783, 8.002, 8.806], [3.953, 1.33, 9.98], [14.237, 2.975, 1.335], [3.375, 4.711, 3.297], [2.998, 6.408, 6.614], [13.943, 11.157, 3.377], [2.174, 6.729, 0.05], [11.665, 2.052, 8.041], [9.824, 5.547, 0.228], [4.903, 9.863, 12.947], [11.566, 4.092, 4.344], [10.683, 10.075, 0.52], [1.625, 10.624, 7.217], [0.65, 13.985, 8.069], [13.996, 6.404, 3.437], [8.293, 8.039, 12.281], [1.978, 8.477, 10.612], [12.423, 0.067, 4.356], [7.273, 12.005, 2.441], [0.412, 2.451, 11.626], [5.247, 0.579, 4.572]]}}, "structure_relaxed_by_dft": {"cubic_cell_side_angstrom": 14.321, "positions_angstrom": {"Ge": [[13.181, 7.97, 5.558], [4.719, 4.707, 8.142], [11.412, 8.932, 12.709], [6.206, 0.321, 8.653], [13.651, 7.198, 7.836], [1.908, 2.596, 14.142], [2.262, 7.204, 2.771], [0.503, 2.477, 5.615], [0.975, 3.258, 7.862], [11.35, 9.113, 10.247], [9.872, 0.316, 3.731], [3.397, 13.635, 8.186], [7.759, 10.057, 0.236], [1.311, 0.084, 5.412], [0.843, 3.94, 3.631], [9.892, 12.545, 2.295], [0.031, 5.123, 11.74], [0.618, 9.571, 4.949], [0.278, 13.473, 13.089], [3.044, 8.972, 4.58], [13.766, 1.858, 9.2], [3.413, 4.496, 0.461], [4.067, 11.287, 9.17], [13.769, 6.097, 14.038], [7.674, 5.567, 12.864]], "Se": [[13.607, 8.169, 12.568], [8.193, 4.321, 10.876], [1.744, 14.224, 2.418], [9.854, 6.302, 8.189], [6.771, 2.478, 7.654], [10.024, 7.409, 3.483], [3.475, 11.107, 3.398], [6.464, 10.543, 6.173], [8.599, 14.261, 5.75], [4.239, 13.616, 13.988], [8.049, 3.561, 4.767], [3.779, 5.011, 10.575], [13.054, 10.608, 9.48], [9.191, 14.082, 0.022], [5.632, 2.347, 12.762], [9.226, 12.152, 8.639], [7.581, 12.23, 12.183], [12.853, 13.773, 0.559], [8.376, 0.931, 10.168], [6.832, 8.065, 1.513], [11.322, 2.22, 12.925], [12.096, 5.07, 10.693], [11.309, 13.057, 11.413], [6.628, 3.822, 1.745]], "Si": [[1.624, 11.934, 2.412], [7.101, 8.391, 6.782], [5.783, 4.301, 13.992], [10.786, 8.592, 5.288], [9.38, 9.878, 9.103], [9.117, 13.075, 10.747], [3.336, 11.735, 13.065], [7.375, 9.257, 10.175], [1.066, 5.595, 8.037], [7.866, 10.406, 4.365], [9.603, 2.717, 3.343], [8.839, 3.474, 1.24], [11.791, 6.874, 9.334], [1.762, 5.977, 10.214], [9.431, 8.372, 7.246], [6.023, 11.049, 10.864], [3.32, 2.708, 7.858], [7.79, 2.36, 11.971], [7.119, 1.651, 5.578], [2.141, 0.187, 0.146], [11.292, 14.278, 13.372], [3.442, 0.898, 6.294], [9.22, 2.024, 13.784], [12.452, 2.226, 5.612], [0.378, 9.149, 8.793], [7.841, 8.177, 3.498]], "Te": [[10.259, 11.101, 4.98], [1.241, 11.042, 0.021], [6.407, 6.76, 5.025], [2.174, 12.106, 10.898], [5.939, 7.684, 8.872], [3.927, 1.262, 9.94], [14.158, 3.098, 1.367], [3.39, 4.716, 3.22], [3.011, 6.29, 6.619], [13.724, 11.111, 3.265], [2.17, 6.805, 0.009], [11.443, 2.146, 7.877], [9.791, 5.536, 0.154], [4.971, 9.84, 12.89], [11.601, 4.033, 4.062], [10.665, 10.089, 0.511], [1.71, 10.547, 7.149], [0.6, 13.901, 8.077], [13.981, 6.452, 3.426], [8.34, 8.054, 12.244], [2.12, 8.466, 10.509], [12.368, 0.076, 4.354], [7.218, 11.948, 2.488], [0.695, 2.485, 11.795], [5.028, 0.983, 4.335]]}}, "run_times": ["melt and quench on a learned NEP in LAMMPS, and an anneal on PET-MAD-S 1.6, 6 runs (100 atoms): 806 to 1,260 s each on 4 vCPUs (AMD EPYC, Intel Xeon).", "r²SCAN+rVV10 relaxation in VASP, 6 runs (100 atoms): 324 to 997 s each on 16 vCPUs (AMD EPYC, Intel Xeon).", "r²SCAN response to a field in VASP, 4 runs (100 atoms): 1,270 to 4,344 s each on 16 vCPUs (AMD EPYC, Intel Xeon).", "r²SCAN+rVV10 force constants in VASP, 4 runs (100 atoms): 414 to 634 s each on 16 vCPUs (AMD EPYC, Intel Xeon).", "r²SCAN+rVV10 elastic constants in VASP, 5 runs (100 atoms): 638 to 1,378 s each on 16 vCPUs (AMD EPYC, Intel Xeon).", "HSE06 levels in VASP, 4 runs (100 atoms): 153 to 209 s each on 16 vCPUs (AMD EPYC, Intel Xeon).", "r²SCAN optical spectrum in VASP, 4 runs (100 atoms): 499 to 812 s each on 16 vCPUs (AMD EPYC, Intel Xeon).", "r²SCAN+rVV10 elastic constants in VASP, with no result: 1,738 s on 16 vCPUs (AMD EPYC)."]}